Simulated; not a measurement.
{"formula": "MnPt9Ga2", "space_group": "P4/mmm", "property": "Bader charges", "method": {"name": "r²SCAN, with Bader's analysis of the density", "program": "our DFT code", "known_error": "In our tests on over 100 crystals, our DFT code's and VASP's mean charges of an element differed by 0.01 e in the median, and by about 0.3 e at most, in perchlorates, where our DFT code's match a calculation with all the electrons."}, "notes": ["A Bader charge is not an oxidation state: in a salt it's usually smaller, and in an alloy it also counts how the atoms share the space.", "Our own script averages the atoms' charges, and gives any maximum of the density on a bond between two like atoms of a non-metal or metalloid to those atoms.", "Electrons between the atoms, as in an electride, count as an atom's unless the density has a maximum there.", "The values leave out spin–orbit coupling.", "The remaining notes are on the crystal's structure and ground state.", "r²SCAN can give a metal moments that are too large, or that the real one lacks, and can choose the wrong order."], "structure": {"cell": {"a": 3.911, "c": 11.728}, "sites": [["Mn", "1a", 0, 0, 0], ["Pt", "1c", 0.5, 0.5, 0], ["Pt", "2e", 0, 0.5, 0.5], ["Pt", "2h", 0.5, 0.5, 0.3341], ["Pt", "4i", 0, 0.5, 0.1672], ["Ga", "2g", 0, 0, 0.3331]], "relaxed_in": "r²SCAN", "starting_structure": "a calculated one from the Alexandria database"}, "values": {"mean_charges_e": {"Mn": 1.13, "Pt": -0.35, "Ga": 1.0}, "mean_basin_volumes_Å3": {"Mn": 9.6, "Pt": 16.6, "Ga": 10.2}}, "ground_state": {"method": "r²SCAN", "program": "our DFT code", "energy_above_hull_meV_per_atom": 23, "magnetic_order": "ferromagnetic"}, "run_times": {"this_property": ["Our DFT code, r²SCAN single point with Bader charges (12 atoms, 648 k-points, spin-polarised): 49 s on 16 vCPUs (AMD EPYC)."]}}